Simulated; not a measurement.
{"fragment": "SiCl3", "formula": "SiCl3", "face": "TaSi₂(10-12)", "about": "Part of a network of reactions for the thermal atomic layer deposition of TaSi2 on itself. The slab was cut from the crystal at rev-vdW-DF2's lattice (a = 4.800, c = 6.586 Å), and is 7.6 Å thick, with its lowest 52% of atoms held and Si outermost. In rev-vdW-DF2 it had the lowest surface energy of 24 endings of 6 low-index faces that aren't polar, each in its smallest cell, at chemical potentials midway between those of the film's equilibria with its two neighbouring solids. In rev-vdW-DF2's tests of this slab with Cl, CO and an adatom, a finer k-mesh than the energies' moved an energy of adsorption by up to 0.009 eV (0.6%), a wider cell (where the site was the same) by 0.01 eV (0.7%), and more held layers by 0.06 eV (3.8%), where the percentages are of those energies' mean size.", "method": "Plane-wave PAW DFT. rev-vdW-DF2 made the structures and vibrations, from starts that learned potentials proposed, and r²SCAN+rVV10, optB88-vdW and RPBE are single points on those structures. optB88-vdW is close kin to rev-vdW-DF2, so their agreement shows little, and RPBE has no dispersion, so it binds large fragments too weakly. A star marks what is adsorbed. Each fragment is alone in its cell on a clean face, where a film that grows is crowded and rough. Energies are electronic, with no zero-point energy unless they say so. The slab is Ta27Si60, with its lowest 45 atoms held, in a cell of 1.53 nm² by 25 Å, with a dipole correction. Its k-mesh is 2×2 shifted for structures and 3×3 shifted for energies, which are extrapolated from a Gaussian smearing of 0.2 eV. Each energy had a search for lower electronic states. rev-vdW-DF2's also tested for a magnet, and the other methods have spin only where it found one. Free molecules and solids were relaxed in rev-vdW-DF2 too, in cells and meshes of their own, and each method has one cutoff for them and the slab. Atoms count as bonded within 1.22 times the sum of their covalent radii plus 0.1 Å, and hollows of different stacking aren't told apart. Wavenumbers are with the slab held still, so by the reduced mass the stretch of a bond to one of its atoms is too low, by up to about half where that atom is much the lighter.", "search": "The learned potential PET-MAD relaxed 112 starts, which were made by docking it at random sites. It then tried 64 changes to the lowest. Another learned potential relaxed 144 more starts. DFT relaxed 5 of the proposed structures.", "known_errors": ["Against 9 binding energies of H, O and small molecules on Ru, Rh and Ir, derived from measurements, the mean absolute error was 0.33 eV (29% of the mean size) in rev-vdW-DF2, 0.49 (43%) in r²SCAN+rVV10, 0.33 (29%) in optB88-vdW and 0.29 (25%) in RPBE. In rev-vdW-DF2, all of them were too strong. RPBE's error is mostly that of NH₃ and two alkanes, which it binds too weakly or not at all. In rev-vdW-DF2, 7 differences between them of over 0.2 eV (0.61 on average) were 25% off, and 100% had the right sign. So rev-vdW-DF2 missed our pass mark (0.2 eV and 25%, with differences under 50% off and 85% right in sign). Trends between faces are barely tested. No measured case had a halogen, a precursor or a large ligand, or was on Mo or a compound.", "A random 75 early fragments were searched again, about three times as hard and from another seed. In rev-vdW-DF2 that found a state over 0.1 eV lower (3% of a mean formation energy) in 6 of them, by at most 0.8 eV. The larger ones among them had had about 50 to 65 starts on PET-MAD, where later ones have 112."], "first_starts_that_became_something_else_on_PET-MAD": {"SiCl2* + Cl*": 22, "SiCl* + 2 Cl*": 6}, "formation_energy_eV": {"reaction": "3 HCl(g) + SiH4(g) → SiCl3* + 3.5 H2(g)", "rev-vdW-DF2": -3.29, "r²SCAN+rVV10": -3.36, "optB88-vdW": -3.39, "RPBE": -2.18, "range": "1.21 eV, 40% of their mean size (0.10 eV without RPBE)", "signs": "agree"}, "in_rev-vdW-DF2": {"bonded": "Si to 1 Ta", "bonds_to_the_slab_Å": {"Si2–Ta(s)": [2.63]}, "own_bonds_Å": {"Cl1–Si2": 2.11, "Si2–Cl3": 2.1, "Si2–Cl4": 2.12}, "bader_charge_e": -0.48, "bader_charges_e": {"Cl1": -0.74, "Si2": 1.74, "Cl3": -0.74, "Cl4": -0.74}, "work_function_eV": {"clean": 4.94, "with_it": 5.51}, "d_band_centre_of_the_bonded_atoms_when_clean_eV": 0.62, "largest_move_of_a_slab_atom_Å": 0.08, "wavenumbers_cm-1": "21 28 32 100 104 115 168 172 255 445 465 479", "poses_and_their_eV_above_it_on_the_structures_mesh": [["Si to 1 Ta", 0.0], ["Si to 1 Ta; Cl to 1 Ta", 0.02], ["Cl to 1 Ta; Si to 1 Si and 1 Ta", 0.15], ["Si to 1 Ta; Cl to 1 Si", 0.17]], "structure_Å": "Cl1 0.00 0.00 2.81; Si2 -1.80 -0.59 1.88; Cl3 -3.24 0.61 2.82; Cl4 -2.13 -2.50 2.72; Ta(s) -1.77 -0.50 -0.75"}, "run_times": ["a search for a fragment's poses with the learned potential PET-MAD (91 atoms): 515 s on 16 vCPUs (AMD EPYC).", "relaxations with a learned potential, and not DFT (91 atoms): 15 s on one shared H100.", "rev-vdW-DF2 relaxation of a slab, 6 runs (87 to 91 atoms): 36 to 243 s each on 16 vCPUs (AMD EPYC).", "rev-vdW-DF2 single point on a slab, with a search for lower electronic states, 4 runs (87 to 91 atoms): 24 to 385 s each on 16 vCPUs (AMD EPYC).", "r²SCAN+rVV10 single point on a slab, with a search for lower electronic states, 2 runs (87 to 91 atoms): 135 to 194 s each on 16 vCPUs (AMD EPYC).", "optB88-vdW single point on a slab, with a search for lower electronic states, 2 runs (87 to 91 atoms): 43 to 75 s each on 16 vCPUs (AMD EPYC).", "RPBE single point on a slab, with a search for lower electronic states, 2 runs (87 to 91 atoms): 48 to 65 s each on 16 vCPUs (AMD EPYC).", "rev-vdW-DF2 force constants of an adsorbate by finite differences in the DFT code (91 atoms): 562 s on 16 vCPUs (AMD EPYC)."]}